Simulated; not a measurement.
{"formula": "Ti12Ga3Sb", "space_group": "Pmmm", "property": "altermagnetism and spin splitting", "method": {"name": "r²SCAN", "program": "dft", "known_error": "Its classing of a given order agreed with a second analysis for all 137 antiferromagnets in our tests, so it is as sure as the calculated order and structure."}, "notes": ["The values leave out spin–orbit coupling.", "The remaining notes are on the crystal's structure and ground state.", "r²SCAN can give a metal moments that are too large, or that the real one lacks, and can choose the wrong order."], "values": {"is_altermagnet": false, "largest_spin_moment_within_a_sphere_μB": 0.73}, "structure": {"cell": {"a": 5.103, "b": 5.121, "c": 10.216}, "sites": [["Ti", "2i", 0.251, 0, 0], ["Ti", "2j", 0.2424, 0, 0.5], ["Ti", "2r", 0, 0.5, 0.121], ["Ti", "2r", 0, 0.5, 0.3693], ["Ti", "4v", 0.5, 0.2498, 0.2436], ["Ga", "1f", 0.5, 0.5, 0], ["Ga", "2q", 0, 0, 0.2505], ["Sb", "1h", 0.5, 0.5, 0.5]], "relaxed_in": "r²SCAN", "starting_structure": "a calculated one from the Alexandria database"}, "ground_state": {"method": "r²SCAN", "program": "dft", "energy_above_hull_meV_per_atom": 14, "magnetic_order": "antiferromagnetic"}, "notes_on_the_results": {"notes": ["In the calculated order, spins are opposed in half of the Ti5–Ti5 pairs at 2.56 Å and in all of the Ti4–Ti4 pairs at 2.67 Å. An element's sites are numbered as they come in the structure. The real crystal's pattern can be another.", "It isn't an altermagnet, since a translation takes one spin's atoms to the other's, which makes the two spins' bands the same at every k-point. None of the orders that were searched is one."]}}